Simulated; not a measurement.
{"formula": "AlVO4", "space_group": "C222_1", "property": "phonon spectrum", "method": {"name": "harmonic phonons by finite displacements in r²SCAN", "program": "Our DFT code for the forces and phonopy 4.13 for the dynamical matrices, with our own scripts for the force constants, their interpolation and the sums", "known_error": "In our tests of r²SCAN, 11 of 136 crystals with a measured structure had an imaginary mode, and in 7 crystals whose lowest mode was at 20i to 73i cm⁻¹, VASP's lay within 9 cm⁻¹ of it. Those tests had phonopy's usual interpolation, and not this one, which hasn't been tested against measurement. It's least sure for the softest sound waves, which it can make too stiff or too soft, above all in layers, chains or molecules."}, "notes": ["The force constants are from frozen waves at 6 distinct wavevectors, on a superlattice that is at least 11 Å across.", "The LO–TO splitting is from Born charges and ε∞ found by perturbation theory in our DFT code with r²SCAN.", "The optical frequencies at Γ are without the shift of the longitudinal modes.", "The zone's boundary is listed only where a wave doubles the cell.", "A negative frequency is an imaginary one.", "Wavevectors q are in the reciprocal axes of the conventional cell.", "The remaining notes are on the crystal's structure and ground state.", "In our tests on thirteen oxides of pentavalent V, the gap in r²SCAN was from 13% narrower than the measured one to 30% wider, and more often wider."], "caution": "Some of these results are doubtful; see the notes after them.", "values": {"has_imaginary_modes": true, "most_imaginary_frequency_cm-1": -22, "most_imaginary_at": "Γ", "highest_frequency_cm-1": 1084, "optical_frequencies_at_gamma_cm-1": [-22, 9, 15, 18, 49, 185, 213, 214, 244, 270, 277, 278, 312, 318, 321, 360, 362, 362, 424, 484, 562, 563, 563, 575, 575, 912, 912, 913, 916, 916, 1052, 1077, 1081], "highest_longitudinal_frequency_at_gamma_cm-1": 1084, "frequencies_at_zone_boundary_cm-1": {"q = (1/2, 1/2, 1/2)": [-12, -12, -7, -7, 25, 25, 195, 195, 200, 200, 248, 248, 272, 272, 280, 280, 336, 336, 344, 344, 348, 348, 547, 547, 567, 567, 568, 568, 913, 913, 914, 914, 1068, 1068, 1075, 1075], "q = (1, 0, 0)": [-10, -6, -6, 3, 182, 185, 210, 212, 216, 218, 233, 239, 268, 274, 279, 281, 281, 282, 313, 314, 425, 426, 485, 485, 574, 575, 575, 576, 914, 916, 916, 918, 1077, 1077, 1080, 1081], "q = (1/2, 1/2, 0)": [11, 12, 116, 116, 121, 125, 132, 132, 148, 157, 212, 228, 278, 290, 303, 304, 330, 331, 337, 338, 378, 380, 519, 521, 568, 568, 580, 581, 913, 914, 916, 918, 1068, 1071, 1077, 1077], "q = (0, 0, 1/2)": [12, 12, 15, 15, 116, 116, 121, 121, 127, 127, 171, 171, 301, 301, 313, 313, 332, 332, 337, 337, 401, 401, 540, 540, 569, 569, 569, 569, 914, 914, 914, 914, 1064, 1064, 1082, 1082], "q = (1, 0, 1/2)": [113, 113, 123, 123, 136, 136, 142, 142, 215, 215, 219, 219, 276, 276, 286, 286, 317, 317, 321, 321, 412, 412, 474, 474, 579, 579, 580, 580, 916, 916, 918, 918, 1074, 1074, 1080, 1080]}, "dispersion_cm-1": {"(ζ, 0, 0)": {"ζ = 0": [-22, 0, 0, 0, 9, 15, 18, 49, 185, 213, 214, 244, 270, 277, 278, 312, 318, 321, 362, 363, 390, 424, 484, 562, 563, 575, 575, 580, 912, 913, 916, 916, 1052, 1073, 1081, 1084], "ζ = 1/2*": [-6, 14, 108, 117, 120, 127, 131, 136, 143, 170, 216, 221, 277, 284, 299, 317, 318, 323, 331, 340, 399, 410, 463, 540, 552, 579, 582, 586, 913, 918, 918, 919, 1065, 1071, 1077, 1080], "ζ = 1": [-10, -6, -6, 3, 182, 185, 210, 212, 216, 218, 233, 239, 268, 274, 279, 281, 281, 282, 313, 314, 425, 426, 485, 485, 574, 575, 575, 576, 914, 916, 916, 918, 1077, 1077, 1080, 1081]}, "(0, ζ, 0)": {"ζ = 0": [-22, 0, 0, 0, 9, 15, 18, 49, 185, 213, 214, 244, 270, 277, 278, 313, 318, 321, 360, 362, 390, 424, 485, 562, 563, 575, 575, 580, 912, 913, 916, 916, 1052, 1077, 1077, 1084], "ζ = 1/2*": [-8, 15, 111, 111, 123, 128, 131, 135, 140, 174, 216, 219, 276, 285, 302, 316, 318, 325, 329, 340, 399, 409, 463, 540, 552, 579, 582, 586, 913, 917, 918, 920, 1065, 1072, 1076, 1081], "ζ = 1": [-10, -6, -6, 3, 182, 185, 210, 212, 216, 218, 233, 239, 268, 274, 279, 281, 281, 282, 313, 314, 425, 426, 485, 485, 574, 575, 575, 576, 914, 916, 916, 918, 1077, 1077, 1080, 1081]}, "(0, 0, ζ)": {"ζ = 0": [-22, 0, 0, 0, 9, 15, 18, 49, 185, 214, 214, 244, 270, 277, 278, 312, 318, 321, 360, 363, 390, 424, 484, 563, 563, 574, 575, 580, 913, 913, 916, 916, 1052, 1077, 1080, 1081], "ζ = 1/4*": [6, 11, 14, 16, 57, 63, 66, 94, 163, 182, 185, 222, 282, 298, 301, 313, 314, 322, 353, 356, 393, 414, 505, 564, 565, 568, 573, 574, 913, 913, 915, 915, 1055, 1072, 1081, 1081], "ζ = 1/2": [12, 12, 15, 15, 116, 116, 121, 121, 127, 127, 171, 171, 301, 301, 313, 313, 332, 332, 337, 337, 401, 401, 540, 540, 569, 569, 569, 569, 914, 914, 914, 914, 1064, 1064, 1082, 1082]}}, "density_of_states": {"bin_width_cm-1": 100, "percent_of_modes": [12, 15, 14, 18, 3, 15, 0, 0, 0, 11, 11], "percent_imaginary": 0.5}, "mean_frequency_cm-1": null, "zero_point_energy_meV_per_atom": null, "vibrational_entropy_J_per_K_mol_atoms": null, "isochoric_heat_capacity_J_per_K_mol_atoms": null}, "structure": {"cell": {"a": 7.933, "b": 7.932, "c": 7.922}, "sites": [["Al", "4a", 0.2389, 0, 0], ["V", "4b", 0, 0.2611, 0.25], ["O", "8c", 0.1115, 0.1377, 0.1153], ["O", "8c", 0.1344, 0.3848, 0.3618]], "relaxed_in": "r²SCAN", "starting_structure": "a calculated one from the Alexandria database"}, "ground_state": {"method": "r²SCAN", "program": "our DFT code", "energy_above_hull_meV_per_atom": 40, "magnetic_order": "none"}, "notes_on_the_results": {"notes": ["For the interpolation, each force constant, apart from the dipoles' part, which is summed by Ewald's method, is shared among its pair's periodic images, with weights that fall as the seventh power of their distance, and the shares are then adjusted to meet Born and Huang's conditions of rotational invariance and zero stress. That leaves the modes at the superlattice's own wavevectors as they were calculated.", "There are imaginary modes at 3 of the 6 wavevectors that were calculated. The lowest calculated mode is 22i cm⁻¹ at Γ. It has 100% of its kinetic energy on O. O moves furthest. So the crystal would probably distort at 0 K, unless zero-point motion prevents it. Heat can make such a structure stable, which harmonic phonons can't show.", "The sums over the modes don't count as values, since they need every mode to be real. With every imaginary mode, which is 0.5% of all, taken as a real one of the same size, the sums over the zone give a mean frequency of 446 cm⁻¹, a zero-point energy of 82.9 meV per atom, and at 298 K an entropy of 20.7 and a heat capacity of 17.1 J/(K·mol of atoms). The lowest gap in the spectrum runs from 252 to 268 cm⁻¹.", "The dispersion's lines are in the reciprocal axes of the conventional cell, and run from Γ up to the wave that doubles the primitive cell. A point with * is interpolated, which is least sure for the lowest branches, and can make a real mode imaginary, or an imaginary one real. At ζ = 0 the longitudinal modes have their shift for that direction.", "The remaining notes are on the crystal's structure and ground state.", "The crystal lies 40 meV per atom above another structure of this formula, one from the Materials Project in space group P-1."]}, "run_times": {"this_property": ["Our DFT code, r²SCAN single point, 85 runs: from 10 s to 49 s (both of those: 24 atoms, 16 k-points) on 4 vCPUs (AMD EPYC), summing to 38 min.", "Our DFT code, r²SCAN DFPT permittivity and Born charges with their ground state (12 atoms, 32 k-points, further k-points of its own for the field's response): 8 s on 16 vCPUs (AMD EPYC).", "phonopy, phonon spectrum and thermal properties from given force constants (12 atoms): 3 s on 4 vCPUs (AMD EPYC).", "phonopy, phonon spectrum and thermal properties from given force constants (12 atoms): 8 s on 1 vCPU (Intel Xeon).", "phonopy, phonon density of states from given force constants (12 atoms): 2 s on 1 vCPU (Intel Xeon).", "phonopy, phonon dispersion from given force constants (12 atoms): 1 s on 1 vCPU (Intel Xeon).", "Together these used 2.6 vCPU-hours."]}}